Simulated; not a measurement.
{"formula": "Gd5V2O12", "space_group": "C2", "property": "magnetic ground state among collinear orders", "method": {"name": "r²SCAN+U (U = 1 eV on V)", "program": "dft", "known_error": "On oxides and halides with a U in our tests, it told rightly whether a magnet has a net moment or is an antiferromagnet in 158 of 184, missed measured ordered moments by 0.3 μB on average, and gave an order to 10 of 11 that really have none."}, "notes": ["The moments are spins alone, and a site's is that within a sphere whose radius is about 0.4 of its atom's shortest bond.", "A label such as Gd1 counts that element's sites, in the structure's order.", "In our tests on oxides, the gap in r²SCAN with a U missed measured ones by 0.5 eV on average, and was about as often too wide as too narrow."], "caution": "Some of these results are doubtful; see the notes after them.", "values": {"magnetic_order": "ferrimagnetic", "kind_of_order_is_decided_in_this_method": false, "net_moment_μB_per_formula_unit": 8.0, "magnetisation_T": 0.37, "site_moments_μB": {"Gd1": 6.87, "Gd2": 6.86, "Gd3": -6.86, "V1": 0.74, "V2": 0.06, "O6": -0.05}, "list_of_orders": [{"order": "spins opposed in all of the V1–V1 pairs at 6.79 Å, none of the Gd2–Gd3 pairs at 3.51 Å and all of the Gd1–Gd3 pairs at 3.60 Å", "energy_meV_per_magnetic_atom": -3.0}, {"order": "spins opposed in all of the V1–V1 pairs at 6.79 Å, all of the Gd2–Gd3 pairs at 3.51 Å and all of the Gd1–Gd3 pairs at 3.60 Å", "energy_meV_per_magnetic_atom": -2.9}, {"order": "spins opposed in all of the V1–V1 pairs at 6.79 Å, none of the Gd2–Gd3 pairs at 3.51 Å and none of the Gd1–Gd3 pairs at 3.60 Å", "energy_meV_per_magnetic_atom": -2.9}, {"order": "the ground state's order (spins opposed in none of the V1–V1 pairs at 6.79 Å, all of the Gd2–Gd3 pairs at 3.51 Å and all of the Gd1–Gd3 pairs at 3.60 Å)", "energy_meV_per_magnetic_atom": -2.9}, {"order": "parallel spins", "energy_meV_per_magnetic_atom": 0}]}, "structure": {"cell": {"a": 12.258, "b": 5.861, "c": 7.372, "beta": 107.47}, "sites": [["Gd", "2a", 0, 0, 0], ["Gd", "4c", 0.1906, 0.5015, 0.3321], ["Gd", "4c", 0.1925, 0.5028, 0.8575], ["V", "2b", 0, 0.2663, 0.5], ["V", "2b", 0, 0.7929, 0.5], ["O", "4c", 0.0003, 0.5059, 0.3245], ["O", "4c", 0.0011, 0.9883, 0.6804], ["O", "4c", 0.1534, 0.2511, 0.0772], ["O", "4c", 0.1543, 0.751, 0.078], ["O", "4c", 0.1563, 0.7408, 0.5771], ["O", "4c", 0.1563, 0.2549, 0.5767]], "relaxed_in": "r²SCAN+U (U = 1 eV on V)", "starting_structure": "a guess, made by putting other elements into another crystal's structure, and relaxing or resizing it with learned potentials"}, "ground_state": {"method": "r²SCAN+U", "program": "dft", "energy_above_hull_meV_per_atom": 8}, "notes_on_the_results": {"notes": ["By their coarse meshes of k-points, the list's energies can be several meV off.", "The magnetic order is undecided, since the lowest states are too close to rank with confidence. One of them has opposed spins and no net moment, and the values are for another. Gd spins are opposed in all of the Gd2–Gd3 pairs at 3.51 Å and in all of the Gd1–Gd3 pairs at 3.60 Å.", "No state is clearly lower than this one, of those found from 28 collinear starts. The list's distances and energies, per magnetic atom, are from rougher runs with fewer k-points, on the structure relaxed from parallel spins. With the full k-points, and relaxed only where that promised a gain, this state lies 2.9 meV per magnetic atom below parallel spins. The list leaves out further states, from −2.6 up. The atoms that count as magnetic here are all of the Gd and half of the V.", "The electrons with a U may settle in several states, and this is the lowest that a search found in this cell."]}}